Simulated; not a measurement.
{"formula": "PrAu2Si2", "space_group": "I4/mmm", "property": "Raman spectrum", "method": {"name": "harmonic modes at Γ, from force constants by perturbation theory in r²SCAN", "program": "Our DFT code, with our own scripts for the modes and their symmetries", "known_error": "In our tests on 8 metals, half of 23 measured Raman lines were met within 2.1%, but three were 13 to 15% off."}, "notes": ["Only a few kinds of bond are examined in naming a mode's motion, so it may also stretch others.", "The lines' areas aren't calculated.", "The k-points can move a metal's low modes far: in our tests a denser mesh raised one by half in one metal, and made a large imaginary one real in another.", "Our tests of these vibrations against measurement had no crystal with a partly filled 4f shell in the core.", "The values leave out spin–orbit coupling.", "The remaining notes are on the crystal's structure and ground state.", "Pr is calculated as trivalent, with its 4f electrons held in the core, so their moment and levels are left out. Its PAW file is pslibrary's, regenerated with an added f projector that was set by agreement with VASP.", "The ground state's values with spin–orbit coupling are our DFT code's without it, plus the changes that VASP finds in r²SCAN, since our DFT code can't add it with our PAW files that hold 4f electrons in the core."], "caution": "Some of these results are doubtful; see the notes after them.", "structure": {"cell": {"a": 4.329, "c": 10.248}, "sites": [["Pr", "2a", 0, 0, 0], ["Au", "4d", 0, 0.5, 0.25], ["Si", "4e", 0, 0, 0.3853]], "relaxed_in": "r²SCAN", "starting_structure": "a measured one from the Crystallography Open Database"}, "values": {"lines_allowed_by_symmetry": 4, "strongest_line_cm-1": null, "strongest_line_percent_of_area": null, "strongest_line_efficiency_1e-9_per_cm_per_sr": null, "total_efficiency_1e-9_per_cm_per_sr": null, "lines": [{"frequency_cm-1": 59, "symmetry": "B1g", "kinetic_energy_and_motion": "Au 100%"}, {"frequency_cm-1": 69, "symmetry": "Eg", "kinetic_energy_and_motion": "Au 92%"}, {"frequency_cm-1": 268, "symmetry": "Eg", "kinetic_energy_and_motion": "Si 92%"}, {"frequency_cm-1": 427, "symmetry": "A1g", "kinetic_energy_and_motion": "Si 100%; stretches Si–Si"}], "optical_modes_by_where_symmetry_allows_them": {"Raman": "A1g + B1g + 2Eg", "infrared": "2A2u + 2Eu"}}, "ground_state": {"method": "r²SCAN", "program": "our DFT code", "energy_above_hull_meV_per_atom": 0, "magnetic_order_without_4f_moments": "none"}, "notes_on_the_results": {"notes": ["In r²SCAN the crystal has no gap, so any laser would be in resonance.", "A separate calculation of its harmonic spectrum, by frozen waves, found no imaginary mode at its own wavevectors."]}, "run_times": {"this_property": ["Our DFT code, r²SCAN DFPT Γ-point phonons with their ground state (5 atoms, 972 k-points): 2.5 min on 16 vCPUs (Intel Xeon)."]}}